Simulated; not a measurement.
{"formula": "YCu3Te3", "space_group": "R-3", "property": "electric field gradients and quadrupole couplings", "method": {"name": "r²SCAN", "program": "dft", "known_error": "In our tests on 74 crystals, 83 quadrupole couplings of various elements lay typically 10% from the measured ones, and within 25% four times in five, though small ones can be far off."}, "notes": ["The gradients are for atoms at rest. Vzz is the tensor's principal value of largest size. A coupling is the size of eQVzz/h, for the isotope's tabulated quadrupole moment Q (Stone, IAEA, INDC(NDS)-0833, 2021).", "Spin–orbit coupling is left out, which can move the gradients at and beside Te. In our tests it moved some heavy elements' by next to nothing, and Bi's in Bi₂Se₃ by over half.", "The remaining notes are on the crystal's structure and ground state.", "r²SCAN puts Cu's and Ag's filled d levels too high, so such a compound's gap is typically 0.6 to 1.1 eV too narrow, and can close.", "With spin–orbit coupling a gap in r²SCAN is usually too narrow, so it needn't be nearer the real one than the gap without."], "caution": "Some of these results are doubtful; see the notes after them.", "structure": {"cell": {"a": 7.406, "c": 21.116}, "sites": [["Y", "6c", 0, 0, 0.163], ["Cu", "18f", 0.0216, 0.3706, 0.6271], ["Te", "18f", 0.0069, 0.3207, 0.4173]], "relaxed_in": "r²SCAN", "starting_structure": "a calculated one from the Materials Project"}, "values": {"sites": {"Y": {"Vzz_1e21_V_per_m2": 0.6, "asymmetry": 0.0}, "Cu": {"Vzz_1e21_V_per_m2": 1.35, "asymmetry": 0.94, "Vzz_axis": "at right angles to c", "isotope": "63Cu", "quadrupole_coupling_size_MHz": 7.18, "highest_NQR_line_MHz": 4.09}, "Te": {"Vzz_1e21_V_per_m2": 5.34, "asymmetry": 0.59}}}, "ground_state": {"method": "r²SCAN", "program": "dft", "energy_above_hull_meV_per_atom": 45, "magnetic_order": "none"}, "notes_on_the_results": {"notes": ["By Löwdin's projections, Cu's d orbitals hold 9.84 electrons, and dxy + dx²−y² − (dxz + dyz)/2 − dz² is −0.03, with z along the axis of Vzz. These counts move charge from anions to cations, so they compare only between sites with like neighbours, and to about 0.03 electron. A positive imbalance makes Vzz more positive, but uneven p orbitals, which aren't counted, often outweigh it.", "Where the asymmetry is near 1, Vzz's sign and axis say little.", "The remaining notes are on the crystal's structure and ground state.", "Another structure of this formula, one built by analogy with a form of ErCu₃Te₃, in space group Pnnm, lies 30 meV per atom below the crystal."]}, "run_times": {"this_property": ["r²SCAN single point with electric field gradients (14 atoms, 5×5×5 k-mesh): 22 s on 4 vCPUs (AMD EPYC).", "r²SCAN single point (14 atoms, 5×5×5 k-mesh): 34 s on 4 vCPUs (AMD EPYC).", "Together these used 3.7 vCPU-minutes."]}}